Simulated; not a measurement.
{"formula": "CoSO4·H2O", "space_group": "C2/c", "property": "Bader charges", "method": {"name": "r²SCAN+U (U = 2.3 eV on Co), with Bader's analysis of the density", "program": "our DFT code", "known_error": "In our tests on over 100 crystals, our DFT code's and VASP's mean charges of an element differed by 0.01 e in the median, and by about 0.3 e at most, in perchlorates, where our DFT code's match a calculation with all the electrons."}, "notes": ["Sites are numbered by element in the order of the structure's list, and are given only where an element's atoms differ by 0.05 e or more.", "A Bader charge is not an oxidation state: in a salt it's usually smaller, and in an alloy it also counts how the atoms share the space.", "Our own script averages the atoms' charges, and gives any maximum of the density on a bond between two like atoms of a non-metal or metalloid to those atoms.", "The remaining notes are on the crystal's structure and ground state.", "In our tests on oxides, the gap in r²SCAN with a U missed measured ones by 0.5 eV on average, and was about as often too wide as too narrow.", "r²SCAN+U can choose the wrong magnetic order, or give one to a crystal that really has none."], "structure": {"cell": {"a": 6.897, "b": 7.704, "c": 7.446, "beta": 116.34}, "sites": [["Co", "4c", 0.25, 0.25, 0], ["H", "8f", 0.0856, 0.0388, 0.7045], ["S", "4e", 0, 0.408, 0.25], ["O", "4e", 0, 0.8866, 0.25], ["O", "8f", 0.0172, 0.2987, 0.0959], ["O", "8f", 0.1962, 0.4798, 0.8428]], "relaxed_in": "r²SCAN+U (U = 2.3 eV on Co)", "starting_structure": "a measured one from the Crystallography Open Database"}, "values": {"mean_charges_e": {"Co": 1.51, "H": 0.65, "S": 4.1, "O": -1.38}, "charges_of_unlike_sites_e": {"O1": -1.26, "O2": -1.42, "O3": -1.41}, "mean_basin_volumes_Å3": {"Co": 9.2, "H": 1.6, "S": 3.4, "O": 14.6}}, "ground_state": {"method": "r²SCAN+U", "program": "our DFT code", "energy_above_hull_meV_per_atom": 0, "magnetic_order": "antiferromagnetic"}, "run_times": {"this_property": ["Our DFT code, r²SCAN+U single point with Bader charges (36 atoms, 120 k-points, spin-polarised): 43 s on 16 vCPUs (AMD EPYC)."]}}